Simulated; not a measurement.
{"formula": "LaMn2Al9", "space_group": "P6/mmm", "property": "magnetocrystalline anisotropy and orbital moments", "method": {"name": "r²SCAN with spin–orbit coupling, in the projected form, by second variation, summed by tetrahedra", "program": "dft", "known_error": "On 20 ferromagnetic metals in our tests, given their measured structures and orders, it had the measured easy direction for 16 and the anisotropy constant within a factor of two for 10, but another order can reverse its sign. r²SCAN has no unique form for spins that can tilt. On 60 random magnets with small cells, in the DFT code but with smearing, older PAW data and coarser k-meshes, the spin–orbit part in its multicollinear form, which we trust less, differed from the projected form's by a median of 21%, and had the other sign for 6. In the projected form, second variation came within 10% of self-consistent runs for 56 of the 58 of those that had both."}, "notes": ["The anisotropy is for 0 K, and includes the dipolar energy. We haven't tested the orbital moments against measurements.", "The remaining notes are on the crystal's structure and ground state.", "r²SCAN can give a metal moments that are too large, or that the real one lacks, and can choose the wrong order."], "structure": {"cell": {"a": 8.023, "c": 3.846}, "sites": [["La", "1a", 0, 0, 0], ["Mn", "2c", "1/3", "2/3", 0], ["Al", "3f", 0.5, 0, 0], ["Al", "6m", 0.2109, 0.4218, 0.5]], "relaxed_in": "r²SCAN", "starting_structure": "a calculated one from the Alexandria database"}, "values": {"anisotropy_constant_MJ_per_m3": -0.015, "anisotropy_energy_meV_per_magnetic_atom": -0.01, "easy_plane_at_right_angles_to": "c", "direction_is_clear_of_the_k_point_error": false, "orbital_moments_μB": {"spins along c": {"Mn": 0.016}, "spins along a": {"Mn": 0.018}}}, "ground_state": {"method": "r²SCAN", "program": "dft", "energy_above_hull_meV_per_atom": 79, "magnetic_order": "antiferromagnetic"}, "notes_on_the_results": {"notes": ["In the calculated order, spins are parallel out to 3.85 Å, and opposed in all of the Mn–Mn pairs at 4.63 Å and in all at 6.02 Å. The real crystal's pattern can be another.", "Spin–orbit coupling is added to the collinear state by second variation. In r²SCAN the spin moments within atomic spheres are Mn ±1.72 μB.", "The spins come out lying in the plane at right angles to c. Along c they cost 0.0102 meV per magnetic atom more, so K = −0.0153 MJ/m³, to within about 0.0169 from the k-points and how they are summed. K is too near its error, so which direction is easier isn't settled.", "In meV per magnetic atom, the energy along a less that along c is made of −0.0207 from spin–orbit coupling in second variation with smearing, −0.0013 from removing the smearing and +0.0117 from the dipolar fields between the atoms (without a sample's shape). Half the change in each element's spin–orbit energy is La +0.0144, Mn −0.0324, Al −0.0020. That splits what two elements cause together equally between them, and would add up to the first part if second order were exact.", "Orbital moments are means over a site's atoms, projected on orthogonalised (Löwdin) atomic orbitals, in second variation, and positive where parallel to the atom's spin.", "The dipolar part is summed over the spin density of the run without spin–orbit coupling. It leaves out each atom's field on itself, taking an atom to be all the points that lie nearest to it. With touching spheres as the atoms, it would be +0.0139 meV per magnetic atom, in place of +0.0117.", "In its projected form, r²SCAN sees the spin density only along the direction that is being tested, so a tilt of the spins away from that direction has no exchange field.", "The finest k-mesh has 2,000 points. The directions' energies are summed on it by tetrahedra, which have no smearing but converge more slowly with the k-mesh. The density, the spin and orbital moments and the elements' shares have a Gaussian smearing of 0.1 eV. The PAW data and the cutoff, of 528 eV, are the defaults of the DFT code."]}, "run_times": {"this_property": ["r²SCAN single point (12 atoms, 250 k-points, spin-polarised): 30 s on 4 vCPUs (Intel Xeon).", "NumPy and SciPy, dipolar sum over the spin density: 9 s on 4 vCPUs (Intel Xeon).", "r²SCAN single point with force-theorem magnetic anisotropy, continued from the converged state (12 atoms, 250 k-points, 2,000-point k-mesh for the non-self-consistent bands, spin-polarised): 3.6 min on 4 vCPUs (Intel Xeon).", "Together these used 17 vCPU-minutes."]}}